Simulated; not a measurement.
{"formula": "Dy2O2S", "space_group": "P-3m1", "property": "band gap", "method": {"name": "HSE06, without phonons or spin–orbit coupling", "program": "our DFT code"}, "notes": ["Real 4f levels can lie within the gap, and absorb light below it.", "The remaining notes are on the crystal's structure and ground state.", "Dy is calculated as trivalent, with its 4f electrons held in the core, so their moment and levels are left out. Its PAW file is pslibrary's, regenerated with an added f projector that was set by agreement with VASP."], "caution": "The crystal's structure or ground state is in some doubt; see the notes after the results.", "values": {"band_gap_eV": 4.09, "gap_type": "indirect", "valence_top_at": "A", "conduction_bottom_at": "K", "least_direct_gap_eV": 4.35, "least_direct_gap_at": "Γ"}, "structure": {"cell": {"a": 3.786, "c": 6.583}, "sites": [["Dy", "2d", "1/3", "2/3", 0.283], ["O", "2d", "1/3", "2/3", 0.6289], ["S", "1a", 0, 0, 0]], "relaxed_in": "r²SCAN", "starting_structure": "a calculated one from the Materials Project"}, "ground_state": {"method": "r²SCAN", "program": "our DFT code", "energy_above_hull_meV_per_atom": 0, "band_gap_eV": 3.38, "magnetic_order_without_4f_moments": "none"}, "notes_on_the_results": {"notes": ["The remaining notes are on the crystal's structure and ground state.", "Learned potentials relaxed some other structures of this formula and put them higher, and DFT didn't calculate them, so one may still be lower."], "on_the_method": {"known_error": "In our tests on crystals other than halides to which it gave 4 to 6 eV, HSE06 missed 14 measured band gaps by 0.4 eV on average, nearly always too narrow, and 28 edges of absorption by as much, either way."}}, "run_times": {"this_property": ["Our DFT code, HSE06 single point with band energies (5 atoms, 75 k-points, bands at 3 k-points): 10 s on 16 vCPUs (AMD EPYC)."]}}